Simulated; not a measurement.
{"formula": "V6GaAl", "space_group": "Amm2", "property": "electric field gradients and quadrupole couplings", "method": {"name": "r²SCAN", "program": "dft", "known_error": "In our tests on 74 crystals, none a known magnet or with a U, 83 quadrupole couplings lay typically 10% from the measured ones, but small ones can be far off, and in four salts with nearly degenerate d orbitals Fe's Mössbauer splittings were mostly 1.6 to 3 times too large."}, "notes": ["The gradients are for atoms at rest. Vzz is the tensor's principal value of largest size. A coupling is the size of eQVzz/h, for the isotope's tabulated quadrupole moment Q (Stone, IAEA, INDC(NDS)-0833, 2021). A site's number counts its element's sites in the structure's order.", "The gradients are those of the magnetic state, whose order, uneven filling of the orbitals or slight distortion can give a site a gradient or an asymmetry that the structure's symmetry forbids. Where it makes a site's atoms differ, the largest is given. An NQR line leaves out the hyperfine field of that order, which would split it.", "The remaining notes are on the crystal's structure and ground state.", "r²SCAN can give a metal moments that are too large, or that the real one lacks, and can choose the wrong order."], "caution": "Some of these results are doubtful; see the notes after them.", "values": {"sites": {"V1": {"Vzz_1e21_V_per_m2": 2.2, "asymmetry": 0.22, "isotope": "51V", "quadrupole_coupling_size_MHz": 2.77, "highest_NQR_line_MHz": 0.59}, "V2": {"Vzz_1e21_V_per_m2": 0.25, "asymmetry": 0.14, "isotope": "51V", "quadrupole_coupling_size_MHz": 0.319, "highest_NQR_line_MHz": 0.068}, "V3": {"Vzz_1e21_V_per_m2": 3.47, "asymmetry": 0.87, "isotope": "51V", "quadrupole_coupling_size_MHz": 4.36, "highest_NQR_line_MHz": 0.857}, "V4": {"Vzz_1e21_V_per_m2": -2.85, "asymmetry": 0.9, "isotope": "51V", "quadrupole_coupling_size_MHz": 3.59, "highest_NQR_line_MHz": 0.702}, "Ga": {"Vzz_1e21_V_per_m2": 1.25, "asymmetry": 0.06, "isotope": "69Ga", "quadrupole_coupling_size_MHz": 5.18, "highest_NQR_line_MHz": 2.59}, "Al": {"Vzz_1e21_V_per_m2": 0.37, "asymmetry": 0.54, "Vzz_axis": "along c", "isotope": "27Al", "quadrupole_coupling_size_MHz": 1.32, "highest_NQR_line_MHz": 0.378}}}, "structure": {"cell": {"a": 4.286, "b": 5.798, "c": 8.82}, "sites": [["V", "2a", 0, 0, 0], ["V", "2b", 0.5, 0, 0.2656], ["V", "4d", 0, 0.2519, 0.7427], ["V", "4e", 0.5, 0.2507, 0.5254], ["Ga", "2a", 0, 0, 0.4849], ["Al", "2b", 0.5, 0, 0.7848]], "relaxed_in": "r²SCAN", "starting_structure": "a calculated one from the Alexandria database"}, "ground_state": {"method": "r²SCAN", "program": "dft", "energy_above_hull_meV_per_atom": 56, "magnetic_order": "antiferromagnetic"}, "notes_on_the_results": {"notes": ["By Löwdin's projections, Al's p orbital along the axis of Vzz holds 0.89 electrons, and the two across it 0.96 each on average. These counts move charge from anions to cations, so they compare only between sites with like neighbours, and to about 0.03 electron. In our tests an imbalance of under 0.2 electron followed the gradient poorly.", "At V1, V2, V3, V4 and Ga, a coarser mesh of k-points may change the gradient by up to a quarter, or by 0.04 × 10²¹ V/m² where it is small.", "Where the asymmetry is near 1, Vzz's sign and axis say little."]}, "run_times": {"this_property": ["r²SCAN single point with electric field gradients, 2 runs (8 atoms, spin-polarised): 3.0 min (1,728 k-points) and 6.1 min (3,840 k-points) on 16 vCPUs (AMD EPYC).", "r²SCAN single point (8 atoms, 768 k-points, spin-polarised): 1.8 min on 16 vCPUs (AMD EPYC).", "Together these used 2.9 vCPU-hours."]}}